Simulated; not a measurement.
{"formula": "MgNi3N", "space_group": "Pm-3m", "property": "optical response and colour of a metal", "method": {"name": "r²SCAN", "program": "dft", "known_error": "In our tests on 21 metals, its reflectance near 633 nm missed the measured one by 4 percentage points in the median, but by 19 to 28 in copper, TiN and AuAl₂, and in an earlier test by 38 in VN."}, "notes": ["The spectrum is that of independent particles, without local fields or spin–orbit coupling. The free electrons' damping isn't calculated, but taken as 0.1 eV. The transitions between bands are smeared by 0.1 eV, and their lifetimes, which would smooth peaks and dips, are left out.", "A reflectance is a flat surface's at normal incidence, and the colour is that of its mirror reflection in daylight. They and ε are means over polarisations. The film is free-standing and has that mean ε, and the sunlight is AM1.5G. The sphere is far smaller than the wavelength, and a value for a range is a mean over photon energy. The dip is the lowest clear local minimum from 390 to 750 nm, and its place is only rough.", "The lowest plasmon is taken as the first energy at which ε₁ rises through zero with an ε₂ under 2, or under 5 if that zero is sharp. The strongest peak of energy loss can lie far higher."], "values": {"unscreened_plasma_energy_of_free_electrons_eV": 3.43, "lowest_plasmon_eV": 7.13, "interband_onset_eV": null, "reflectance_percent": {"450 nm": 47, "550 nm": 36, "633 nm": 42, "650 nm": 43}, "permittivity_at_633_nm": {"ε1": 1.4, "ε2": 11}, "dip_in_reflectance": {"wavelength_nm": 520, "reflectance_percent": 36}, "interband_ε2": {"0.5 eV": 50, "0.75 eV": 18, "1 eV": 14, "1.25 eV": 11, "1.5 eV": 11, "2 eV": 11, "3 eV": 10, "5 eV": 6.4}, "colour_CIELAB": {"L*": 68, "a*": 9, "b*": -10, "C*": 13}, "sunlight_absorbed_by_an_opaque_piece_percent": 51, "daylight_through_a_10_nm_film_percent": 40, "absorption_of_a_small_sphere_in_water_um2_per_um3": {"400 to 700 nm": 18, "700 to 1350 nm": 9.8}, "mean_interband_ε2_from_800_to_2500_nm": 16}, "structure": {"cell": {"a": 3.777}, "sites": [["Mg", "1a", 0, 0, 0], ["Ni", "3c", 0, 0.5, 0.5], ["N", "1b", 0.5, 0.5, 0.5]], "relaxed_in": "r²SCAN", "starting_structure": "a calculated one from the Alexandria database"}, "ground_state": {"method": "r²SCAN", "program": "dft", "energy_above_hull_meV_per_atom": 107, "magnetic_order": "none"}, "notes_on_the_results": {"notes": ["The mean ε₁ first rises through zero at 1.36 eV, but with an ε₂ of 9.7 that is too damped to count as a plasmon. The lowest zero that is sharp, or has little loss, is the plasmon at 7.13 eV.", "Up to 8 eV, the mean ε₂ of the transitions between bands has local peaks of 15 at 1.7 eV and 17 at 2.8 eV. It is already over 1 at 0.3 eV, the lowest energy that is looked at, so no onset is given. A clear window, in which it stays under 1 just above the plasmon, is looked for only where the plasmon lies under 5 eV.", "Between 0.5 and 5 eV, a small sphere of it in water absorbs with its most prominent peak at 1.34 eV, where its cross-section for each volume is 13 μm² per μm³ and ε is −0.77 + 9.9i. By 5 eV that cross-section has risen further, to 51. The sphere's plasmon needs ε₁ near −3.5 and a small ε₂."]}, "run_times": {"this_property": ["r²SCAN single point with independent-particle optics (5 atoms, 1,024 k-points, 69 bands, k·p interpolation between the k-points): 44 s on 4 vCPUs (Intel Xeon)."]}}